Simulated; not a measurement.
{"formula": "C8H6CdClN3O3S", "space_group": "P2_1", "property": "band gap", "method": {"name": "HSE06, without phonons or spin–orbit coupling, but for the values that name the coupling", "program": "dft"}, "notes": ["Coordinates of k are in the reciprocal axes of the conventional cell."], "structure": {"cell": {"a": 6.55, "b": 7.757, "c": 10.353, "beta": 99.32}, "sites": [["Cd", "2a", 0.0141, 0.0004, 0.4935], ["C", "2a", 0.0299, 0.7918, 0.9763], ["C", "2a", 0.0219, 0.247, 0.903], ["C", "2a", 0.12, 0.2872, 0.1352], ["C", "2a", 0.2216, 0.1964, 0.8919], ["C", "2a", 0.3192, 0.2371, 0.1228], ["C", "2a", 0.3714, 0.1898, 0.0029], ["C", "2a", 0.3964, 0.6041, 0.7204], ["C", "2a", 0.4344, 0.8801, 0.7006], ["O", "2a", 0.1212, 0.6124, 0.3226], ["O", "2a", 0.1305, 0.926, 0.3008], ["O", "2a", 0.3654, 0.7471, 0.1996], ["N", "2a", 0.2447, 0.6598, 0.6324], ["N", "2a", 0.2676, 0.834, 0.6203], ["N", "2a", 0.4815, 0.2391, 0.2333], ["H", "2a", 0.0849, 0.3222, 0.2303], ["H", "2a", 0.1864, 0.8317, 0.97], ["H", "2a", 0.2605, 0.1658, 0.7968], ["H", "2a", 0.4281, 0.4719, 0.7501], ["H", "2a", 0.4983, 1.0087, 0.7141], ["H", "2a", 0.4717, 0.6528, 0.0049], ["S", "2a", 0.1647, 0.7585, 0.2416], ["Cl", "2a", 0.2594, 0.2591, 0.5162]], "relaxed_in": "r²SCAN+rVV10", "starting_structure": "a measured one from the Crystallography Open Database"}, "values": {"band_gap_eV": 5.27, "gap_type": "direct", "valence_top_at": "Γ", "conduction_bottom_at": "Γ", "least_direct_gap_eV": 5.27, "band_gap_with_spin_orbit_eV": 5.26}, "ground_state": {"method": "r²SCAN+rVV10", "program": "dft", "energy_above_hull_meV_per_atom": 251, "band_gap_eV": 4.31, "magnetic_order": "none"}, "notes_on_the_results": {"notes": ["The conduction bands are as low at the zone-boundary point k = (0, 0, 0.5), to within 0.01 eV.", "The gap with spin–orbit coupling is HSE06's, less the 0.01 eV that the coupling takes from the gap in r²SCAN on this structure."], "on_the_method": {"known_error": "In our tests on crystals other than halides to which it gave 4 to 6 eV, HSE06 missed 14 measured band gaps by 0.4 eV on average, nearly always too narrow, and 28 edges of absorption by as much, either way."}}, "run_times": {"this_property": ["HSE06 single point with band energies (46 atoms, 12 k-points, bands at 6 k-points): 52 s on 16 vCPUs (AMD EPYC).", "r²SCAN single point, 2 runs (46 atoms): 13 s (24 k-points) and 26 s (90 k-points) on 16 vCPUs (AMD EPYC).", "r²SCAN single point with band energies, 2 runs (46 atoms, 24 k-points): 31 s (bands at 55 k-points) and 36 s (bands at 31 k-points) on 16 vCPUs (AMD EPYC).", "r²SCAN+SOC single point with band energies (46 atoms, 24 k-points, with a search for the band edges over many further k-points): 3.1 min on 16 vCPUs (AMD EPYC).", "Together these used 92 vCPU-minutes.", "Of these, the runs added for a study of the band edges with spin–orbit coupling (methods run: r²SCAN, r²SCAN+SOC) used 78 vCPU-minutes.", "A calculation may also rest on runs that weren't added for it."]}}